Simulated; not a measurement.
{"formula": "YPd7Cu5", "space_group": "Imm2", "property": "optical response and colour of a metal", "method": {"name": "r²SCAN", "program": "dft", "known_error": "In our tests on 21 metals, its reflectance near 633 nm missed the measured one by 4 percentage points in the median, but by 19 to 28 in copper, TiN and AuAl₂, and in an earlier test by 38 in VN."}, "notes": ["The spectrum is that of independent particles, without local fields or spin–orbit coupling. The free electrons' damping isn't calculated, but taken as 0.1 eV. The transitions between bands are smeared by 0.1 eV, and their lifetimes, which would smooth peaks and dips, are left out.", "A reflectance is a flat surface's at normal incidence, and the colour is that of its mirror reflection in daylight. They and ε are means over polarisations. The film is free-standing and has that mean ε, and the sunlight is AM1.5G. The sphere is far smaller than the wavelength, and a value for a range is a mean over photon energy. The dip is the lowest clear local minimum from 390 to 750 nm, and its place is only rough.", "r²SCAN puts the filled d bands of Cu too high, so any transitions from them begin too low, in a true metal by some tenths of an eV.", "The lowest plasmon is taken as the first energy at which ε₁ rises through zero with an ε₂ under 2, or under 5 if that zero is sharp. The strongest peak of energy loss can lie far higher."], "structure": {"cell": {"a": 4.96, "b": 8.661, "c": 8.813}, "sites": [["Y", "2a", 0, 0, 0], ["Pd", "2a", 0, 0, 0.3452], ["Pd", "2a", 0, 0, 0.6517], ["Pd", "2b", 0, 0.5, 0.7223], ["Pd", "4d", 0, 0.2967, 0.4915], ["Pd", "4d", 0, 0.3436, 0.9981], ["Cu", "2b", 0, 0.5, 0.2639], ["Cu", "8e", 0.2494, 0.2535, 0.2453]], "relaxed_in": "r²SCAN", "starting_structure": "a calculated one from the Alexandria database"}, "values": {"unscreened_plasma_energy_of_free_electrons_eV": 3.93, "least_unscreened_plasma_energy_over_polarisations_eV": 3.67, "polarisation_of_plasmon_and_onset": "along a", "lowest_plasmon_eV": 7.88, "interband_onset_eV": null, "reflectance_percent": {"450 nm": 54, "550 nm": 56, "633 nm": 58, "650 nm": 59}, "permittivity_at_633_nm": {"ε1": -3.9, "ε2": 20}, "dip_in_reflectance": {"wavelength_nm": 480, "reflectance_percent": 53}, "interband_ε2": {"0.5 eV": 92, "0.75 eV": 41, "1 eV": 27, "1.25 eV": 25, "1.5 eV": 26, "2 eV": 19, "3 eV": 15, "5 eV": 5.3}, "plasmonic_quality_−ε1/ε2_at_633_nm": 0.19, "colour_CIELAB": {"L*": 80, "a*": 1, "b*": 2, "C*": 2}, "sunlight_absorbed_by_an_opaque_piece_percent": 38, "daylight_through_a_10_nm_film_percent": 24, "width_of_hyperbolic_range_eV": 0.0, "absorption_of_a_small_sphere_in_water_um2_per_um3": {"400 to 700 nm": 15, "700 to 1350 nm": 5.5}, "mean_interband_ε2_from_800_to_2500_nm": 37}, "ground_state": {"method": "r²SCAN", "program": "dft", "energy_above_hull_meV_per_atom": 14, "magnetic_order": "none"}, "notes_on_the_results": {"notes": ["The free electrons' plasma energy is 3.93 eV (4.4 along a, 3.7 along b and 3.7 along c). The plasmon is given for light polarised along a, where the crystal conducts best. That polarisation's ε₁ first rises through zero at 1.37 eV, but with an ε₂ of 20 that is too damped to count as a plasmon. The lowest zero that is sharp, or has little loss, is the plasmon at 7.88 eV. By axis, the lowest plasmons are: 7.88 eV (a zero at 1.37 eV is too damped) along a, 7.88 eV along b and 7.42 eV along c.", "For light polarised along a, the ε₂ of the transitions between bands is already over 1 at 0.3 eV, the lowest energy that is looked at, so no onset is given. A clear window, in which it stays under 1 just above the plasmon, is looked for only where the plasmon lies under 5 eV.", "At 633 nm, by axis, ε is 1.3 + 19i along a, −4.8 + 22i along b and −8.3 + 19i along c. Depending on the polarisation, it reflects 52% along a, 60% along b and 63% along c, a contrast of 11 points.", "The absorption of a small sphere of it in water has no strong, clear peak between 0.5 and 5 eV, but rises to 99 μm² per μm³ by 5 eV. The sphere's plasmon needs ε₁ near −3.5 and a small ε₂.", "From 1.65 eV to 2.61 eV, ε₁ is negative for one polarisation and positive for another, and that is the widest of several such stretches. But to count as hyperbolic it has to be larger in size than ε₂ in both, and no such range is 0.05 eV wide. Within that stretch it comes nearest at 2.08 eV, where ε is 2.0 + 19i along a, −4.4 + 21i along b and −6.7 + 18i along c."]}, "run_times": {"this_property": ["r²SCAN single point with independent-particle optics (13 atoms, 320 k-points, 80-point k-mesh for the optics, 216 bands, k·p interpolation between the k-points): 2.9 min on 4 vCPUs (AMD EPYC)."]}}